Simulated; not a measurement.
{"series": "Binding of L, with a charge of −2, to give Ru(II) with 1 × L, at a net charge of 0", "what_changes": "the ligand L", "about": "These values are gathered from the members' own records, and the series may have further members that aren't given here. A pair of members is compared in the methods that have both. The methods disagree on it if two put it in opposite orders, each by more than any stated margin, and it's otherwise too close to tell if one is within that margin. Signs are counted likewise. A percentage is null where the mean size is within the margin. Agreement between methods doesn't show that they're right.", "quantities": [{"quantity": "log₁₀ K of binding, with 12 outer waters", "methods_and_checks": ["Single points in def2-TZVPD and SMD water, with any CCSD(T) in a local approximation (DLPNO) and near its basis limit, on B3LYP-D4's structures and vibrations of the lowest forms that a learned potential proposed, at 25 °C. Any CCSD(T) has ωB97M-V's outer waters. All methods share their arrangements, which scatter by about 6 kJ/mol a solute, so small differences between members may be chance. Against 553 binding constants that were measured, or follow from measured constants, ωB97M-V's values with 12 outer waters were 2.5 powers of ten off on average (50% of their mean size), with a mean error of +1.8. The other methods' average misses were: PBE0-D3(BJ) 3.3, r²SCAN-D4 2.9, CCSD(T) 2.5 (on 131). Between like-charged cases that differ only in the ion or the ligand, the 2741 changes were off by 67% of their measured mean size, and 92% of the 1754 of a power of ten or more had the right sign. Within one oxidation state, the 2708 changes were off by 67% of their measured mean size, and 92% of the 1736 of a power of ten or more had the right sign. The check of ωB97M-V, whose marks were 2 powers of ten, 50% and 85%, was missed."], "members": [{"member": "malonate, as C₃H₂O₄²⁻", "note": "[Ru(H₂O)₆]²⁺ + C₃H₂O₄²⁻ ⇌ [Ru(C₃H₂O₄)(H₂O)₄] + 2 H₂O. Its record lists a doubt.", "ωB97M-V": 8.3, "PBE0-D3(BJ)": 9.8, "r²SCAN-D4": 10.5, "CCSD(T)": 10.3}, {"member": "oxalate, as C₂O₄²⁻", "note": "[Ru(H₂O)₆]²⁺ + C₂O₄²⁻ ⇌ [Ru(C₂O₄)(H₂O)₄] + 2 H₂O. Its record lists a doubt.", "ωB97M-V": 6.6, "PBE0-D3(BJ)": 7.8, "r²SCAN-D4": 9.1, "CCSD(T)": 8.9}, {"member": "sulfate, as SO₄²⁻", "note": "[Ru(H₂O)₆]²⁺ + SO₄²⁻ ⇌ [Ru(SO₄)(H₂O)₅] + H₂O. Its record lists a doubt.", "ωB97M-V": 4.0, "PBE0-D3(BJ)": 5.5, "r²SCAN-D4": 5.1, "CCSD(T)": 5.0}], "agreement": {"margin": 0.5, "all methods": {"on_each_member's_sign": {"agree": 3, "disagree": 0}, "on_each_pair's_order": {"agree": 3, "disagree": 0}}, "PBE0-D3(BJ) against ωB97M-V": {"on_each_member's_sign": {"agree": 3, "disagree": 0}, "on_each_pair's_order": {"agree": 3, "disagree": 0}, "mean_difference": 1.4, "mean_absolute_difference_as_percent_of_the_mean_size": 22.2, "mean_absolute_difference_in_changes_between_members_as_percent_of_their_mean_size": 7.0}, "r²SCAN-D4 against ωB97M-V": {"on_each_member's_sign": {"agree": 3, "disagree": 0}, "on_each_pair's_order": {"agree": 3, "disagree": 0}, "mean_difference": 1.93, "mean_absolute_difference_as_percent_of_the_mean_size": 30.7, "mean_absolute_difference_in_changes_between_members_as_percent_of_their_mean_size": 32.6}, "CCSD(T) against ωB97M-V": {"on_each_member's_sign": {"agree": 3, "disagree": 0}, "on_each_pair's_order": {"agree": 3, "disagree": 0}, "mean_difference": 1.77, "mean_absolute_difference_as_percent_of_the_mean_size": 28.0, "mean_absolute_difference_in_changes_between_members_as_percent_of_their_mean_size": 30.2}}}, {"quantity": "log₁₀ K of binding, with no outer waters", "methods_and_checks": ["Single points in def2-TZVPD and SMD water, with any CCSD(T) in a local approximation (DLPNO) and near its basis limit, on B3LYP-D4's structures and vibrations of the lowest forms that a learned potential proposed, at 25 °C. Each species' form was chosen by ωB97M-V, allowing for outer waters, and so needn't be its lowest without them, or in another method. Against 553 binding constants that were measured, or follow from measured constants, ωB97M-V's values with no outer waters were 9.3 powers of ten off on average (185% of their mean size), with a mean error of +9.3. The other methods' average misses were: PBE0-D3(BJ) 10.0, r²SCAN-D4 10.1, LC-ωPBE-D3(BJ) 10.4, CCSD(T) 9.1 (on 188). Between like-charged cases that differ only in the ion or the ligand, the 2741 changes were off by 121% of their measured mean size, and 93% of the 1754 of a power of ten or more had the right sign. Within one oxidation state, the 2708 changes were off by 120% of their measured mean size, and 93% of the 1736 of a power of ten or more had the right sign. The check of ωB97M-V, whose marks were 2 powers of ten, 50% and 85%, was missed."], "members": [{"member": "malonate, as C₃H₂O₄²⁻", "note": "[Ru(H₂O)₆]²⁺ + C₃H₂O₄²⁻ ⇌ [Ru(C₃H₂O₄)(H₂O)₄] + 2 H₂O. Its record lists a doubt.", "ωB97M-V": 15.3, "PBE0-D3(BJ)": 16.4, "r²SCAN-D4": 17.6, "LC-ωPBE-D3(BJ)": 15.9, "CCSD(T)": 17.3}, {"member": "oxalate, as C₂O₄²⁻", "note": "[Ru(H₂O)₆]²⁺ + C₂O₄²⁻ ⇌ [Ru(C₂O₄)(H₂O)₄] + 2 H₂O. Its record lists a doubt.", "ωB97M-V": 15.4, "PBE0-D3(BJ)": 16.0, "r²SCAN-D4": 17.7, "LC-ωPBE-D3(BJ)": 15.7, "CCSD(T)": 17.7}, {"member": "sulfate, as SO₄²⁻", "note": "[Ru(H₂O)₆]²⁺ + SO₄²⁻ ⇌ [Ru(SO₄)(H₂O)₅] + H₂O. Its record lists a doubt.", "ωB97M-V": 11.5, "PBE0-D3(BJ)": 12.6, "r²SCAN-D4": 13.5, "LC-ωPBE-D3(BJ)": 11.6, "CCSD(T)": 12.5}], "agreement": {"margin": 0.5, "all methods": {"on_each_member's_sign": {"agree": 3, "disagree": 0}, "on_each_pair's_order": {"agree": 2, "disagree": 0, "too_close_to_tell": 1}}, "PBE0-D3(BJ) against ωB97M-V": {"on_each_member's_sign": {"agree": 3, "disagree": 0}, "on_each_pair's_order": {"agree": 2, "disagree": 0, "too_close_to_tell": 1}, "mean_difference": 0.933, "mean_absolute_difference_as_percent_of_the_mean_size": 6.6, "mean_absolute_difference_in_changes_between_members_as_percent_of_their_mean_size": 12.8}, "r²SCAN-D4 against ωB97M-V": {"on_each_member's_sign": {"agree": 3, "disagree": 0}, "on_each_pair's_order": {"agree": 2, "disagree": 0, "too_close_to_tell": 1}, "mean_difference": 2.2, "mean_absolute_difference_as_percent_of_the_mean_size": 15.6, "mean_absolute_difference_in_changes_between_members_as_percent_of_their_mean_size": 7.7}, "LC-ωPBE-D3(BJ) against ωB97M-V": {"on_each_member's_sign": {"agree": 3, "disagree": 0}, "on_each_pair's_order": {"agree": 2, "disagree": 0, "too_close_to_tell": 1}, "mean_difference": 0.333, "mean_absolute_difference_as_percent_of_the_mean_size": 2.4, "mean_absolute_difference_in_changes_between_members_as_percent_of_their_mean_size": 12.8}, "CCSD(T) against ωB97M-V": {"on_each_member's_sign": {"agree": 3, "disagree": 0}, "on_each_pair's_order": {"agree": 2, "disagree": 0, "too_close_to_tell": 1}, "mean_difference": 1.77, "mean_absolute_difference_as_percent_of_the_mean_size": 12.6, "mean_absolute_difference_in_changes_between_members_as_percent_of_their_mean_size": 33.3}}}, {"quantity": "the product's shortest bond from the centre to that ligand, in Å", "methods_and_checks": ["B3LYP-D4 in C-PCM water, with no outer waters. Each species' form was chosen by ωB97M-V, allowing for outer waters, and so needn't be its lowest without them, or in another method."], "members": [{"member": "malonate, as C₃H₂O₄²⁻", "note": "In [Ru(C₃H₂O₄)(H₂O)₄].", "B3LYP-D4": 2.069}, {"member": "oxalate, as C₂O₄²⁻", "note": "In [Ru(C₂O₄)(H₂O)₄].", "B3LYP-D4": 2.077}, {"member": "sulfate, as SO₄²⁻", "note": "In [Ru(SO₄)(H₂O)₅].", "B3LYP-D4": 2.12}]}]}